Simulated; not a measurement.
{"formula": "In3Se", "space_group": "R-3m", "property": "optical response and colour of a metal", "method": {"name": "r²SCAN+rVV10", "program": "dft", "known_error": "In our tests on 21 metals, its reflectance near 633 nm missed the measured one by 4 percentage points in the median, but by 19 to 28 in copper, TiN and AuAl₂, and in an earlier test by 38 in VN."}, "notes": ["The spectrum is that of independent particles, without local fields or spin–orbit coupling. The free electrons' damping isn't calculated, but taken as 0.1 eV. The transitions between bands are smeared by 0.1 eV, and their lifetimes, which would smooth peaks and dips, are left out.", "A reflectance is a flat surface's at normal incidence, and the colour is that of its mirror reflection in daylight. They and ε are means over polarisations. The film is free-standing and has that mean ε, and the sunlight is AM1.5G. The sphere is far smaller than the wavelength, and a value for a range is a mean over photon energy.", "The lowest plasmon is taken as the first energy at which ε₁ rises through zero with an ε₂ under 2, or under 5 if that zero is sharp. The strongest peak of energy loss can lie far higher. Over 8 eV ε₁ often grazes zero, so the plasmon can be many eV wide, and another zero could have counted. Its energy hasn't been tested against measurement."], "structure": {"cell": {"a": 3.943, "c": 23.281}, "sites": [["In", "3a", 0, 0, 0], ["In", "6c", 0, 0, 0.2441], ["Se", "3b", 0, 0, 0.5]], "relaxed_in": "r²SCAN+rVV10", "starting_structure": "a calculated one from the Alexandria database"}, "values": {"unscreened_plasma_energy_of_free_electrons_eV": 5.85, "least_unscreened_plasma_energy_over_polarisations_eV": 5.77, "polarisation_of_plasmon_and_onset": "none, as they are those of the mean ε", "lowest_plasmon_eV": 12.66, "interband_onset_eV": null, "reflectance_percent": {"450 nm": 67, "550 nm": 66, "633 nm": 65, "650 nm": 66}, "permittivity_at_633_nm": {"ε1": -9.3, "ε2": 26}, "interband_ε2": {"0.5 eV": 36, "0.75 eV": 29, "1 eV": 34, "1.25 eV": 33, "1.5 eV": 32, "2 eV": 25, "3 eV": 13, "5 eV": 3.8}, "plasmonic_quality_−ε1/ε2_at_633_nm": 0.36, "colour_CIELAB": {"L*": 85, "a*": -1, "b*": -1, "C*": 2}, "sunlight_absorbed_by_an_opaque_piece_percent": 33, "daylight_through_a_10_nm_film_percent": 16, "width_of_hyperbolic_range_eV": 0.0, "absorption_of_a_small_sphere_in_water_um2_per_um3": {"400 to 700 nm": 12, "700 to 1350 nm": 4.2}, "mean_interband_ε2_from_800_to_2500_nm": 32}, "ground_state": {"method": "r²SCAN+rVV10", "program": "dft", "energy_above_hull_meV_per_atom": 50, "magnetic_order": "none"}, "notes_on_the_results": {"notes": ["The free electrons' plasma energy is 5.85 eV (5.9 across c and 5.8 along c). With the transitions between bands, the lowest plasmon lies at 12.66 eV, where the mean ε₁ rises through zero and ε₂, with the free electrons' part, is 0.40.", "Up to 8 eV, the mean ε₂ of the transitions between bands has local peaks of 37 at 0.5 eV and 35 at 1.1 eV. It is already over 1 at 0.3 eV, the lowest energy that is looked at, so no onset is given. A clear window, in which it stays under 1 just above the plasmon, is looked for only where the plasmon lies under 5 eV.", "At 633 nm, depending on the polarisation, it reflects 64% across c and 67% along c, a contrast of 3 points.", "The absorption of a small sphere of it in water has no strong, clear peak between 0.5 and 5 eV, but rises to 132 μm² per μm³ by 5 eV. The sphere's plasmon needs ε₁ near −3.5 and a small ε₂.", "From 0.96 eV to 1.10 eV, ε₁ is negative for one polarisation and positive for another, and that is the widest of several such stretches. But to count as hyperbolic it has to be larger in size than ε₂ in both, and no such range is 0.05 eV wide. Within that stretch it comes nearest at 1.02 eV, where ε is −14 + 35i across c and 1.6 + 42i along c."]}, "run_times": {"this_property": ["r²SCAN+rVV10 single point with independent-particle optics (4 atoms, 722 k-points, 30 empty bands): 27 min on 4 vCPUs (AMD EPYC)."]}}